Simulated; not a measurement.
{"series": "Core levels after adsorption of AlCl3 on the bare (100) faces of cubic nitrides and carbides", "what_changes": "the compound", "about": "These values are gathered from the members' own records, and the series may have further members that aren't given here. A pair of members is compared in the methods that have both. The methods disagree on it if two put it in opposite orders, each by more than any stated margin, and it's otherwise too close to tell if one is within that margin. Signs are counted likewise. A percentage is null where the mean size is within the margin. Agreement between methods doesn't show that they're right.", "quantities": [{"quantity": "Al 2p3/2 binding energy from the Fermi level, in eV", "methods_and_checks": ["Plane-wave PAW DFT in VASP 6.6.1, as the difference of total energies with and without a core hole, corrected on a surface for the hole's periodic images. Each functional takes the same structure, which r²SCAN+rVV10 in our DFT code relaxed, mostly from a learned potential's proposal. Each element's binding energies are tied to one measured line, so the functionals' agreement on their size shows little, and it's their changes between members that test them. The runs have a frozen core, and on our test molecules r²SCAN's 2p shifts of Al, Si, P and S were on average 6 to 7% larger than all-electron PySCF's, by up to 0.6 eV, and some metals' were off by as large a share or more. A small shift whose initial- and final-state parts nearly cancel can be off by a larger one. A member with unlike atoms of an element gives the sort that its note names. Unless the quantity names an element, that atom can be of another element from one member to the next, as the one that binds comes first. Outside metals each face has its own zero, its vacuum level, so a change of binding energy between faces includes that of their potentials, and spectra wouldn't show it as it stands. Members can differ in their site and coverage, and their own records have the known errors."], "members": [{"member": "bare TiN(100)", "note": "2p3/2 of Al in AlCl3, bonded to 3 Cl, and to N of the surface; its sort is unchecked against measurements", "r²SCAN": 75.47, "RPBE": 75.23, "PBEsol": 75.09}, {"member": "bare cubic TaN(100), distorted", "note": "2p3/2 of Al in AlCl3, bonded to 3 Cl, and to N of the surface; its own record has a doubt; its sort is unchecked against measurements. Here the slab is probably too thin or too distorted, so Ta's lines may be off by 0.8 eV, which can be most of a shift, and others are less sure.", "r²SCAN": 75.48, "RPBE": 75.29, "PBEsol": 75.12}], "agreement": {"margin": 0.1, "all methods": {"on_each_member's_sign": {"agree": 2, "disagree": 0}, "on_each_pair's_order": {"agree": 0, "disagree": 0, "too_close_to_tell": 1}}, "RPBE against r²SCAN": {"on_each_member's_sign": {"agree": 2, "disagree": 0}, "on_each_pair's_order": {"agree": 0, "disagree": 0, "too_close_to_tell": 1}, "mean_difference": -0.215, "mean_absolute_difference_as_percent_of_the_mean_size": 0.3, "mean_absolute_difference_in_changes_between_members_as_percent_of_their_mean_size": null}, "PBEsol against r²SCAN": {"on_each_member's_sign": {"agree": 2, "disagree": 0}, "on_each_pair's_order": {"agree": 0, "disagree": 0, "too_close_to_tell": 1}, "mean_difference": -0.37, "mean_absolute_difference_as_percent_of_the_mean_size": 0.5, "mean_absolute_difference_in_changes_between_members_as_percent_of_their_mean_size": null}}}, {"quantity": "shift from free AlCl3's Al bonded to 3 Cl, in eV", "methods_and_checks": ["Plane-wave PAW DFT in VASP 6.6.1, as the difference of total energies with and without a core hole, corrected on a surface for the hole's periodic images. Each functional takes the same structure, which r²SCAN+rVV10 in our DFT code relaxed, mostly from a learned potential's proposal. Each element's binding energies are tied to one measured line, so the functionals' agreement on their size shows little, and it's their changes between members that test them. The runs have a frozen core, and on our test molecules r²SCAN's 2p shifts of Al, Si, P and S were on average 6 to 7% larger than all-electron PySCF's, by up to 0.6 eV, and some metals' were off by as large a share or more. A small shift whose initial- and final-state parts nearly cancel can be off by a larger one. A member with unlike atoms of an element gives the sort that its note names. Unless the quantity names an element, that atom can be of another element from one member to the next, as the one that binds comes first. Outside metals each face has its own zero, its vacuum level, so a change of binding energy between faces includes that of their potentials, and spectra wouldn't show it as it stands. Members can differ in their site and coverage, and their own records have the known errors."], "members": [{"member": "bare TiN(100)", "note": "2p3/2 of Al in AlCl3, bonded to 3 Cl, and to N of the surface; counted from free AlCl3's Al bonded to 3 Cl; its sort is unchecked against measurements", "r²SCAN": -4.46, "RPBE": -4.53, "PBEsol": -4.41}, {"member": "bare cubic TaN(100), distorted", "note": "2p3/2 of Al in AlCl3, bonded to 3 Cl, and to N of the surface; counted from free AlCl3's Al bonded to 3 Cl; its own record has a doubt; its sort is unchecked against measurements. Here the slab is probably too thin or too distorted, so Ta's lines may be off by 0.8 eV, which can be most of a shift, and others are less sure.", "r²SCAN": -3.88, "RPBE": -3.92, "PBEsol": -3.79}], "agreement": {"margin": 0.1, "all methods": {"on_each_member's_sign": {"agree": 2, "disagree": 0}, "on_each_pair's_order": {"agree": 1, "disagree": 0}}, "RPBE against r²SCAN": {"on_each_member's_sign": {"agree": 2, "disagree": 0}, "on_each_pair's_order": {"agree": 1, "disagree": 0}, "mean_difference": -0.055, "mean_absolute_difference_as_percent_of_the_mean_size": 1.3, "mean_absolute_difference_in_changes_between_members_as_percent_of_their_mean_size": 5.2}, "PBEsol against r²SCAN": {"on_each_member's_sign": {"agree": 2, "disagree": 0}, "on_each_pair's_order": {"agree": 1, "disagree": 0}, "mean_difference": 0.07, "mean_absolute_difference_as_percent_of_the_mean_size": 1.7, "mean_absolute_difference_in_changes_between_members_as_percent_of_their_mean_size": 6.9}}}, {"quantity": "Cl 2p3/2 binding energy from the Fermi level, in eV", "methods_and_checks": ["Plane-wave PAW DFT in VASP 6.6.1, as the difference of total energies with and without a core hole, corrected on a surface for the hole's periodic images. Each functional takes the same structure, which r²SCAN+rVV10 in our DFT code relaxed, mostly from a learned potential's proposal. Each element's binding energies are tied to one measured line, so the functionals' agreement on their size shows little, and it's their changes between members that test them. The runs have a frozen core, and on our test molecules r²SCAN's 2p shifts of Al, Si, P and S were on average 6 to 7% larger than all-electron PySCF's, by up to 0.6 eV, and some metals' were off by as large a share or more. A small shift whose initial- and final-state parts nearly cancel can be off by a larger one. A member with unlike atoms of an element gives the sort that its note names. Unless the quantity names an element, that atom can be of another element from one member to the next, as the one that binds comes first. Outside metals each face has its own zero, its vacuum level, so a change of binding energy between faces includes that of their potentials, and spectra wouldn't show it as it stands. Members can differ in their site and coverage, and their own records have the known errors."], "members": [{"member": "bare TiN(100)", "note": "2p3/2 of Cl in AlCl3, bonded to Al, and to Ti of the surface; its sort is unchecked against measurements", "r²SCAN": 200.41, "RPBE": 200.28, "PBEsol": 200.22}, {"member": "bare cubic TaN(100), distorted", "note": "2p3/2 of Cl in AlCl3, bonded to Al, and to Ta of the surface; its own record has a doubt; its sort is unchecked against measurements. Here the slab is probably too thin or too distorted, so Ta's lines may be off by 0.8 eV, which can be most of a shift, and others are less sure.", "r²SCAN": 200.54, "RPBE": 200.47, "PBEsol": 200.39}], "agreement": {"margin": 0.1, "all methods": {"on_each_member's_sign": {"agree": 2, "disagree": 0}, "on_each_pair's_order": {"agree": 1, "disagree": 0}}, "RPBE against r²SCAN": {"on_each_member's_sign": {"agree": 2, "disagree": 0}, "on_each_pair's_order": {"agree": 1, "disagree": 0}, "mean_difference": -0.1, "mean_absolute_difference_as_percent_of_the_mean_size": 0.0, "mean_absolute_difference_in_changes_between_members_as_percent_of_their_mean_size": 46.2}, "PBEsol against r²SCAN": {"on_each_member's_sign": {"agree": 2, "disagree": 0}, "on_each_pair's_order": {"agree": 1, "disagree": 0}, "mean_difference": -0.17, "mean_absolute_difference_as_percent_of_the_mean_size": 0.1, "mean_absolute_difference_in_changes_between_members_as_percent_of_their_mean_size": 30.8}}}, {"quantity": "shift from free AlCl3's Cl bonded to Al, in eV", "methods_and_checks": ["Plane-wave PAW DFT in VASP 6.6.1, as the difference of total energies with and without a core hole, corrected on a surface for the hole's periodic images. Each functional takes the same structure, which r²SCAN+rVV10 in our DFT code relaxed, mostly from a learned potential's proposal. Each element's binding energies are tied to one measured line, so the functionals' agreement on their size shows little, and it's their changes between members that test them. The runs have a frozen core, and on our test molecules r²SCAN's 2p shifts of Al, Si, P and S were on average 6 to 7% larger than all-electron PySCF's, by up to 0.6 eV, and some metals' were off by as large a share or more. A small shift whose initial- and final-state parts nearly cancel can be off by a larger one. A member with unlike atoms of an element gives the sort that its note names. Unless the quantity names an element, that atom can be of another element from one member to the next, as the one that binds comes first. Outside metals each face has its own zero, its vacuum level, so a change of binding energy between faces includes that of their potentials, and spectra wouldn't show it as it stands. Members can differ in their site and coverage, and their own records have the known errors."], "members": [{"member": "bare TiN(100)", "note": "2p3/2 of Cl in AlCl3, bonded to Al, and to Ti of the surface; counted from free AlCl3's Cl bonded to Al; its sort is unchecked against measurements", "r²SCAN": -3.32, "RPBE": -3.43, "PBEsol": -3.32}, {"member": "bare cubic TaN(100), distorted", "note": "2p3/2 of Cl in AlCl3, bonded to Al, and to Ta of the surface; counted from free AlCl3's Cl bonded to Al; its own record has a doubt; its sort is unchecked against measurements. Here the slab is probably too thin or too distorted, so Ta's lines may be off by 0.8 eV, which can be most of a shift, and others are less sure.", "r²SCAN": -2.61, "RPBE": -2.69, "PBEsol": -2.56}], "agreement": {"margin": 0.1, "all methods": {"on_each_member's_sign": {"agree": 2, "disagree": 0}, "on_each_pair's_order": {"agree": 1, "disagree": 0}}, "RPBE against r²SCAN": {"on_each_member's_sign": {"agree": 2, "disagree": 0}, "on_each_pair's_order": {"agree": 1, "disagree": 0}, "mean_difference": -0.095, "mean_absolute_difference_as_percent_of_the_mean_size": 3.2, "mean_absolute_difference_in_changes_between_members_as_percent_of_their_mean_size": 4.2}, "PBEsol against r²SCAN": {"on_each_member's_sign": {"agree": 2, "disagree": 0}, "on_each_pair's_order": {"agree": 1, "disagree": 0}, "mean_difference": 0.025, "mean_absolute_difference_as_percent_of_the_mean_size": 0.8, "mean_absolute_difference_in_changes_between_members_as_percent_of_their_mean_size": 7.0}}}, {"quantity": "shift from the substrate's own line, of a surface atom that the species has changed, in eV", "methods_and_checks": ["Plane-wave PAW DFT in VASP 6.6.1, as the difference of total energies with and without a core hole, corrected on a surface for the hole's periodic images. Each functional takes the same structure, which r²SCAN+rVV10 in our DFT code relaxed, mostly from a learned potential's proposal. Each element's binding energies are tied to one measured line, so the functionals' agreement on their size shows little, and it's their changes between members that test them. The runs have a frozen core, and on our test molecules r²SCAN's 2p shifts of Al, Si, P and S were on average 6 to 7% larger than all-electron PySCF's, by up to 0.6 eV, and some metals' were off by as large a share or more. A small shift whose initial- and final-state parts nearly cancel can be off by a larger one. A member with unlike atoms of an element gives the sort that its note names. Unless the quantity names an element, that atom can be of another element from one member to the next, as the one that binds comes first. Outside metals each face has its own zero, its vacuum level, so a change of binding energy between faces includes that of their potentials, and spectra wouldn't show it as it stands. Members can differ in their site and coverage, and their own records have the known errors."], "members": [{"member": "bare TiN(100)", "note": "2p3/2 of surface Ti bonded to 5 N, and to Cl of the species; its sort is unchecked against measurements", "r²SCAN": 0.06, "RPBE": 0.04, "PBEsol": 0.04}, {"member": "bare cubic TaN(100), distorted", "note": "4f7/2 of surface Ta bonded to 5 N, and to Cl of the species; its own record has a doubt; its sort is unchecked against measurements. Here the slab is probably too thin or too distorted, so Ta's lines may be off by 0.8 eV, which can be most of a shift, and others are less sure.", "r²SCAN": -0.11, "RPBE": -0.13, "PBEsol": -0.13}], "agreement": {"margin": 0.1, "all methods": {"on_each_member's_sign": {"agree": 1, "disagree": 0, "too_close_to_tell": 1}, "on_each_pair's_order": {"agree": 1, "disagree": 0}}, "RPBE against r²SCAN": {"on_each_member's_sign": {"agree": 1, "disagree": 0, "too_close_to_tell": 1}, "on_each_pair's_order": {"agree": 1, "disagree": 0}, "mean_difference": -0.02, "mean_absolute_difference_as_percent_of_the_mean_size": null, "mean_absolute_difference_in_changes_between_members_as_percent_of_their_mean_size": 0.0}, "PBEsol against r²SCAN": {"on_each_member's_sign": {"agree": 1, "disagree": 0, "too_close_to_tell": 1}, "on_each_pair's_order": {"agree": 1, "disagree": 0}, "mean_difference": -0.02, "mean_absolute_difference_as_percent_of_the_mean_size": null, "mean_absolute_difference_in_changes_between_members_as_percent_of_their_mean_size": 0.0}}}]}